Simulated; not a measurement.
{"formula": "Rb2CuAsO4", "space_group": "P2_1/m", "property": "electric field gradients and quadrupole couplings", "method": {"name": "r²SCAN", "program": "dft", "known_error": "In our tests on 74 crystals, 83 quadrupole couplings of various elements lay typically 10% from the measured ones, and within 25% four times in five, though small ones can be far off."}, "notes": ["The gradients are for atoms at rest. Vzz is the tensor's principal value of largest size. A coupling is the size of eQVzz/h, for the isotope's tabulated quadrupole moment Q (Stone, IAEA, INDC(NDS)-0833, 2021). A site's number counts its element's sites in the structure's order.", "The remaining notes are on the crystal's structure and ground state.", "r²SCAN binds monovalent Cu in oxides too weakly against divalent Cu and the metal, by about 0.1 eV for each Cu atom in our test against measurement. So it makes Cu₂O unstable against CuO and Cu, though the real one is stable.", "r²SCAN puts Cu's and Ag's filled d levels too high, so such a compound's gap is typically 0.8 to 1.5 eV too narrow, and can close."], "caution": "Some of these results are doubtful; see the notes after them.", "structure": {"cell": {"a": 6.267, "b": 6.025, "c": 8.076, "beta": 98.37}, "sites": [["Rb", "2e", 0.191, 0.25, 0.526], ["Rb", "2e", 0.5392, 0.25, 0.1687], ["Cu", "2a", 0, 0, 0], ["As", "2e", 0.7365, 0.25, 0.7209], ["O", "2e", 0.5142, 0.25, 0.8137], ["O", "2e", 0.6897, 0.25, 0.5116], ["O", "4f", 0.1097, 0.5172, 0.221]], "relaxed_in": "r²SCAN", "starting_structure": "a guess, made by putting other elements into another crystal's structure, and relaxing or resizing it with learned potentials"}, "values": {"sites": {"Rb1": {"Vzz_1e21_V_per_m2": -4.57, "asymmetry": 0.22, "isotope": "87Rb", "quadrupole_coupling_size_MHz": 14.8, "highest_NQR_line_MHz": 7.44}, "Rb2": {"Vzz_1e21_V_per_m2": 4.99, "asymmetry": 0.76, "isotope": "87Rb", "quadrupole_coupling_size_MHz": 16.1, "highest_NQR_line_MHz": 8.8}, "Cu": {"Vzz_1e21_V_per_m2": -9.4, "asymmetry": 0.43, "Vzz_axis": "towards a neighbouring O", "isotope": "63Cu", "quadrupole_coupling_size_MHz": 50.0, "highest_NQR_line_MHz": 25.8}, "As": {"Vzz_1e21_V_per_m2": -6.78, "asymmetry": 0.81, "isotope": "75As", "quadrupole_coupling_size_MHz": 51.0, "highest_NQR_line_MHz": 28.1}, "O1": {"Vzz_1e21_V_per_m2": 13.0, "asymmetry": 0.06, "isotope": "17O", "quadrupole_coupling_size_MHz": 8.04, "highest_NQR_line_MHz": 2.41}, "O2": {"Vzz_1e21_V_per_m2": 12.8, "asymmetry": 0.02, "isotope": "17O", "quadrupole_coupling_size_MHz": 7.93, "highest_NQR_line_MHz": 2.38}, "O3": {"Vzz_1e21_V_per_m2": 10.9, "asymmetry": 0.56, "isotope": "17O", "quadrupole_coupling_size_MHz": 6.75, "highest_NQR_line_MHz": 1.92}}}, "ground_state": {"method": "r²SCAN", "program": "dft", "energy_above_hull_meV_per_atom": 1, "magnetic_order": "none"}, "notes_on_the_results": {"notes": ["By Löwdin's projections, Cu's d orbitals hold 9.65 electrons, and dxy + dx²−y² − (dxz + dyz)/2 − dz² is +0.32, with z along the axis of Vzz. These counts move charge from anions to cations, so they compare only between sites with like neighbours, and to about 0.03 electron. A positive imbalance makes Vzz more positive, but uneven p orbitals, which aren't counted, often outweigh it.", "Where the asymmetry is near 1, Vzz's sign and axis say little."]}, "run_times": {"this_property": ["r²SCAN single point with electric field gradients (16 atoms, 120 k-points): 5 s on 16 vCPUs (AMD EPYC).", "r²SCAN single point (16 atoms, 120 k-points): 11 s on 16 vCPUs (Intel Xeon).", "Together these used 4.3 vCPU-minutes."]}}